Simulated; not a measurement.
{"formula": "TiNb2Pd", "space_group": "P4mm", "property": "orbital make-up of the electronic states", "method": {"name": "r²SCAN, with Löwdin's projections of the states", "program": "our DFT code", "known_error": "In our tests on 61 crystals, our DFT code and VASP agreed within 0.05 eV on a centre and 1 point on a share nine times in ten, but another choice of orbitals often changes a share by 10 to 60% of itself, and typically moves a centre by 0.1 eV, or by 0.3 for an early metal's d and 0.7 for a metal's p."}, "notes": ["Our DFT code projects the states on free atoms' orbitals, made orthogonal by Löwdin's method, and our own script averages over energy, so counts and shares are approximate.", "A shell's centre is the mean energy of the middle 80% of its filled states, over all its element's atoms, and its marks are the means around their 10% and 90% points. Its count includes its share of the bonds, so a formally empty shell has one too.", "Energies are from the Fermi level, and states are counted down to −12 eV, or −17 for Ti 3d and Nb 4d. A shell may have gaps between its marks, so its centre is a mean and needn't be a level. Weight in a distant band can pull a mark far out, and the centre too.", "Densities of states are of both spins, and are converged to about 5%, except beside narrow peaks and in dips. Those at the Fermi level are averaged over about 0.1 eV, so beside a steep edge they take in its tail.", "The rest of the states lies in shells that aren't named, such as most elements' outer s, or in no orbital, as between the atoms. Most metals' empty p shells aren't projected on, so their neighbours' counts and shares take in part of that weight."], "values": {"filled_shells": {"Ti 3d": {"electrons_per_atom": 2.8, "centre_eV": -1.56, "lower_mark_eV": -4.0, "upper_mark_eV": -0.4}, "Nb 4d": {"electrons_per_atom": 4.3, "centre_eV": -1.94, "lower_mark_eV": -4.1, "upper_mark_eV": -0.5}, "Pd 4d": {"electrons_per_atom": 9.2, "centre_eV": -3.88, "lower_mark_eV": -4.8, "upper_mark_eV": -2.1}}, "states_at_the_fermi_level_per_eV_per_atom": 0.78, "mean_states_per_eV_per_atom_in_ranges_from_the_fermi_level": {"−1.5 to 0 eV": 1.08, "−0.3 to 0 eV": 0.75, "0 to 0.3 eV": 0.97, "0 to 1.5 eV": 0.98}, "shares_at_the_fermi_level_percent": {"Nb 4d": 50, "Ti 3d": 27, "Pd 4d": 9, "the rest": 14}, "states_at_the_fermi_level_per_eV_per_atom_of_its_element": {"Ti 3d": 0.85, "Nb 4d": 0.79, "Pd 4d": 0.27}}, "structure": {"cell": {"a": 3.263, "c": 6.34}, "sites": [["Ti", "1a", 0, 0, 0], ["Nb", "1a", 0, 0, 0.4898], ["Nb", "1b", 0.5, 0.5, 0.2459], ["Pd", "1b", 0.5, 0.5, 0.7535]], "relaxed_in": "r²SCAN", "starting_structure": "a calculated one from the Alexandria database"}, "ground_state": {"method": "r²SCAN", "program": "our DFT code", "energy_above_hull_meV_per_atom": 63, "magnetic_order": "none"}, "notes_on_the_results": {"notes": ["Within 1.5 eV of the Fermi level the density of states, per eV and atom and averaged over about 0.1 eV, is highest (1.48) at −0.80 eV. It stays above half of that from −2.12 to −0.43 eV, which reaches beyond those 1.5 eV. Within 1.5 eV of the Fermi level it is lowest (0.57) at +1.00 eV."]}, "run_times": {"this_property": ["Our DFT code, r²SCAN single point with density of states (4 atoms, 726 k-points, 4,400-point k-mesh for the density of states): 65 s on 4 vCPUs (Intel Xeon)."]}}